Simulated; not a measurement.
{"formula": "LaRuPtGa2", "space_group": "P4/nmm", "property": "Bader charges", "method": {"name": "r²SCAN, with Bader's analysis of the density", "program": "our DFT code", "known_error": "In our tests on over 100 crystals, our DFT code's and VASP's mean charges of an element differed by 0.01 e in the median, and by about 0.3 e at most, in perchlorates, where our DFT code's match a calculation with all the electrons."}, "notes": ["Sites are numbered by element in the order of the structure's list, and are given only where an element's atoms differ by 0.05 e or more.", "A Bader charge is not an oxidation state: in a salt it's usually smaller, and in an alloy it also counts how the atoms share the space.", "Our own script averages the atoms' charges, and gives any maximum of the density on a bond between two like atoms of a non-metal or metalloid to those atoms.", "Electrons between the atoms, as in an electride, count as an atom's unless the density has a maximum there.", "The values leave out spin–orbit coupling."], "values": {"mean_charges_e": {"La": 1.59, "Ru": -0.84, "Pt": -1.41, "Ga": 0.33}, "charges_of_unlike_sites_e": {"Ga1": 0.5, "Ga2": 0.16}, "mean_basin_volumes_Å3": {"La": 21.3, "Ru": 20.0, "Pt": 26.3, "Ga": 14.5}}, "structure": {"origin_choice": 2, "cell": {"a": 4.458, "c": 9.732}, "sites": [["La", "2c", 0.25, 0.25, 0.2237], ["Ru", "2a", 0.75, 0.25, 0], ["Pt", "2c", 0.25, 0.25, 0.6243], ["Ga", "2b", 0.75, 0.25, 0.5], ["Ga", "2c", 0.25, 0.25, 0.8848]], "relaxed_in": "r²SCAN", "starting_structure": "a calculated one from the Open Quantum Materials Database"}, "ground_state": {"method": "r²SCAN", "program": "our DFT code", "energy_above_hull_meV_per_atom": 6, "magnetic_order": "none"}, "run_times": {"this_property": ["Our DFT code, r²SCAN single point with Bader charges (10 atoms, 486 k-points): 34 s on 4 vCPUs (AMD EPYC)."]}}